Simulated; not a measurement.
{"formula": "InTi4Se8", "space_group": "R-3m", "property": "relaxed structure and formation energy", "method": {"name": "r²SCAN+rVV10", "program": "dft"}, "notes": ["A learned potential took the relaxation's first steps, and DFT finished it. No distortion of lower symmetry was looked for, except any that an order of spins or orbitals brings, so the crystal may be unstable against one.", "The hull is built from a list of measured and predicted phases of these elements, in the same method. Most of those were relaxed by a learned potential and then loosely by DFT, which in a few left the potential's cell as it was.", "In our tests the cohesive energies of 22 transition metals missed by 0.4 eV per atom on average, and a compound carries its elements' errors in proportion.", "The states at the Fermi level are averaged over about 0.1 eV.", "A label such as Ti1 counts that element's sites, in the structure's order.", "The formation energy is relative to fcc In, ω-Ti (lower in r²SCAN+rVV10 than its usual form) and trigonal Se.", "Our list of phases has no other structure of this formula, so none was compared."], "structure": {"cell": {"a": 7.128, "c": 21.176}, "sites": [["In", "3a", 0, 0, 0], ["Ti", "3b", 0, 0, 0.5], ["Ti", "9d", 0.5, 0, 0.5], ["Se", "6c", 0, 0, 0.2385], ["Se", "18h", 0.166, 0.834, 0.5725]], "relaxed_in": "r²SCAN+rVV10", "before_relaxation": {"source": "a calculated one from the Alexandria database", "space_group": "R-3m", "cell": {"a": 7.12, "c": 23.023}, "sites": [["In", "3a", 0, 0, 0], ["Ti", "3b", 0, 0, 0.5], ["Ti", "9d", 0.5, 0, 0.5], ["Se", "6c", 0, 0, 0.2336], ["Se", "18h", 0.166, 0.834, 0.5676]]}}, "values": {"formation_energy_eV_per_atom": -1.21, "energy_above_hull_meV_per_atom": 27, "cohesive_energy_eV_per_atom": 4.59, "band_gap_eV": 0.0, "states_at_fermi_level_per_eV_per_atom": 0.37, "unenhanced_sommerfeld_coefficient_mJ_per_K2_per_mol_of_atoms": 0.87, "density_g_per_cm3": 5.02, "volume_Å3_per_atom": 23.89, "magnetic_order": "none", "dimensions_of_bonding": 3, "is_polar": false, "nearest_neighbours_Å": {"Ti–Se": 2.56, "In–Se": 2.87}, "neighbours": {"In": "6 Se at 2.87 Å [InSe₆ octahedron, angles 77 to 103°]", "Ti1": "6 Se at 2.56 Å [TiSe₆ octahedron]", "Ti2": "6 Se (2 at 2.56 and 4 at 2.57 Å) [TiSe₆ octahedron]", "Se1": "3 Ti at 2.56 Å", "Se2": "3 Ti (1 at 2.56 and 2 at 2.57 Å) and 1 In at 2.87 Å"}, "shortest_distances_of_other_pairs_Å": {"Ti–Ti": 3.56}, "lowest_mixture_of_other_formulas": [{"formula": "Ti13Se24", "space_group": "P-1", "share_of_atoms": 0.534, "formation_energy_eV_per_atom": -1.328, "structure_is_by_analogy": true}, {"formula": "Ti5Se8", "space_group": "C2/m", "share_of_atoms": 0.312, "formation_energy_eV_per_atom": -1.369, "structure_is_by_analogy": true}, {"formula": "InSe", "space_group": "R3m", "share_of_atoms": 0.154, "formation_energy_eV_per_atom": -0.654, "structure_is_from": "the Materials Project"}], "energy_above_that_mixture_meV_per_atom": 27}, "notes_on_the_results": {"notes": ["Through its 6 Se, In shares edges with 6 Ti, and corners with 6 Ti. Through its 6 Se, Ti1 shares edges with 6 Ti, and corners with 6 In. Through its 6 Se, Ti2 shares edges with 2 In and 6 Ti.", "No lower state came from starting with parallel or opposed spins."], "on_the_method": {"known_error": "On compounds with a large volume per atom in our tests, it missed measured formation enthalpies by 0.06 eV per atom and volumes by 1.7% on average. Its competing phases and elements may have used any of our builds. Put on one zero, their energies agreed within 0.13 meV per atom in nine of ten, but about one magnetic run in fifty ended in another state."}}, "run_times": {"relaxation_and_ground_state": ["The learned potential PET-MAD, first guess at the structure, which DFT may not use (13 atoms): 15 s on 4 vCPUs (AMD EPYC).", "r²SCAN+rVV10 single point, 2 runs (13 atoms): 12 s (25 k-points, spin-polarised) and 16 s (196 k-points, light settings) on 4 vCPUs (AMD EPYC).", "r²SCAN+rVV10 single point, 9 runs: from 10 s (13 atoms, 320 k-points) to 18 s (13 atoms, 196 k-points, spin-polarised, light settings) on 16 vCPUs (AMD EPYC), summing to 2.1 min.", "r²SCAN+rVV10 relaxation, 3 runs (13 atoms): from 14 s (162 k-points, 5 steps) to 33 s (128 k-points, spin-polarised, 7 steps) on 16 vCPUs (AMD EPYC), summing to 75 s.", "r²SCAN+rVV10 single point with band energies (13 atoms, 196 k-points, bands at 101 k-points): 17 s on 16 vCPUs (AMD EPYC).", "Together these used 61 vCPU-minutes."]}}